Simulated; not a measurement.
{"material": "amorphous Al₄₈La₂₃B₁₆Si₁₃ oxynitride with 31% N", "family": "silicate glasses and oxynitrides", "design": {"base": "Al", "second": "Si", "second_percent": 13, "third": "B", "third_percent": 16, "fourth": "La", "fourth_percent": 23, "nitrogen": 31}, "nominal_atomic_percent": {"Al": 20.38, "B": 6.79, "La": 9.77, "N": 17.84, "O": 39.7, "Si": 5.52}, "method": "One cell of this glass, which learned potentials quenched from the melt and DFT then relaxed. One cell's values scatter about the glass's. Springs kept the hot anions from pairing. So fast a quench leaves more disorder than a real glass has, and the composition may really crystallise or unmix. VASP then calculated the cells in r²SCAN+rVV10 at one k-point, without spin. A learned potential proposes how the ions follow a strain or a field, and directions in which it slides are pinned. That can leave one cell's modulus a fifth too high. The moduli are Voigt's averages, an upper bound. Neighbours are counted within 1.32 times the cation's usual distance to its three nearest anions, and their means are over the cations. The mean bond length averages each kind of bond's median. The formation energy is from the elements' crystals and molecules, with no correction. The electrons' responses are plain r²SCAN's. The spectrum is of independent electrons on a finer mesh, with the empty bands raised by HSE06's shift. Tauc's line is fitted where α is 30,000 to 200,000 per cm, and no gap is given where it ends well below the cells' lowest transitions. The index is at 633 nm, from ε∞ in a finite field, with that spectrum's dispersion.", "check_against_measurements": {"summary": "Against measurements on dense films and bulk glasses of oxides and oxynitrides, this method's mean error, and its root-mean-square error in a change, were: density 1% low and 5% (45 cases); Young's modulus 18% low and 21% (29 cases); index 1% high and 3% (34 cases); dielectric constant κ 3% low and 37% (76 cases); Tauc gap 13% low and 23% (31 cases, and 1 with no value). Over amorphous materials of all sorts, they were 1% high and 2% for 50 bond lengths, and 1% high and 13% for 53 coordination numbers. No formation energy or thermal conductivity was compared.", "properties": {"density": {"bar": "met", "least_change_taken_as_resolved": "12%"}, "Young's modulus": {"bar": "missed, with an error in a change of 21% (23% among films), against a bar of 11% and 64% for predicting no change", "least_change_taken_as_resolved": "26%"}, "refractive index": {"bar": "missed, with an error in a change of 4.1% among films, against a bar of 3.5% and 19% for predicting no change", "least_change_taken_as_resolved": "7%"}, "dielectric constant κ": {"bar": "missed, with an error in a change of 37% (45% among films), against a bar of 15% and 90% for predicting no change", "least_change_taken_as_resolved": "57%"}, "Tauc gap": {"bar": "missed, with an error in a change of 23%, against a bar of 9% and 39% for predicting no change", "least_change_taken_as_resolved": "26%"}, "mean bond length": {"bar": "missed, with an error in a change of 2.7% among films, against a bar of 2% and 22% for predicting no change", "least_change_taken_as_resolved": "4%"}, "mean coordination number": {"bar": "missed, with an error in a change of 13% (15% among films), against a bar of 10% and 69% for predicting no change", "least_change_taken_as_resolved": "17%"}}}, "atoms_in_the_cell": {"Al": 21, "B": 7, "La": 10, "N": 18, "O": 40, "Si": 5}, "density_g_per_cm3": 3.985, "youngs_modulus_gpa": 127.333, "mean_coordination": 4.698, "mean_bond_length_angstrom": 2.031, "formation_energy_ev_per_atom": -2.597, "static_dielectric_constant": 11.314, "refractive_index": 1.901, "tauc_gap_ev": 4.585, "bulk_modulus_gpa": 98.387, "shear_modulus_gpa": 49.573, "electronic_dielectric_constant": 3.518, "hse06_gap_between_levels_at_gamma_ev": 4.046, "failures": [], "structure_from_the_learned_potential": {"cubic_cell_side_angstrom": 10.859, "positions_angstrom": {"Al": [[2.189, 10.307, 2.938], [0.922, 0.339, 5.606], [8.131, 0.682, 2.389], [4.804, 7.839, 0.536], [6.634, 0.458, 4.821], [9.232, 2.287, 5.568], [10.174, 1.871, 8.054], [7.735, 0.477, 9.743], [5.66, 6.392, 8.839], [5.252, 0.648, 7.952], [3.892, 0.774, 5.21], [10.328, 9.663, 3.448], [0.877, 4.881, 8.354], [3.712, 5.224, 10.459], [9.364, 1.8, 0.3], [5.061, 5.145, 2.375], [0.601, 1.79, 2.802], [4.921, 0.223, 2.145], [2.943, 2.709, 1.467], [10.319, 9.865, 9.578], [10.279, 8.866, 6.455]], "B": [[4.708, 7.422, 6.429], [1.451, 7.628, 3.233], [0.217, 6.332, 6.837], [8.074, 8.992, 4.637], [10.03, 4.058, 4.188], [1.9, 3.223, 9.608], [5.997, 9.203, 9.299]], "La": [[2.763, 10.855, 10.675], [6.104, 3.524, 7.692], [4.914, 8.416, 3.775], [2.556, 8.71, 7.811], [6.329, 3.137, 0.381], [7.943, 6.136, 5.56], [8.042, 7.783, 1.456], [2.038, 3.939, 5.06], [8.666, 7.412, 8.894], [0.929, 7.633, 0.428]], "N": [[5.397, 6.598, 5.459], [5.45, 6.886, 1.96], [8.696, 4.171, 4.537], [2.377, 1.523, 5.939], [0.662, 0.134, 3.808], [3.838, 10.812, 3.631], [7.662, 1.088, 0.622], [9.597, 8.572, 10.712], [6.51, 3.927, 2.575], [1.205, 2.822, 8.342], [9.979, 7.075, 6.447], [5.997, 7.902, 9.919], [10.775, 5.337, 1.052], [9.692, 0.838, 9.555], [1.642, 3.495, 2.599], [7.872, 1.743, 4.314], [5.433, 0.908, 6.132], [5.211, 4.772, 9.543]], "O": [[3.37, 6.97, 10.683], [1.181, 6.674, 7.839], [4.472, 1.653, 1.199], [6.286, 4.04, 5.237], [9.016, 3.442, 10.707], [1.018, 9.523, 6.192], [0.151, 8.069, 3.014], [10.274, 5.261, 9.275], [6.526, 1.503, 8.898], [2.026, 1.117, 1.859], [10.402, 1.091, 6.433], [3.986, 1.954, 8.232], [0.442, 4.948, 6.588], [8.905, 9.964, 2.517], [10.643, 2.803, 4.436], [2.137, 0.242, 8.278], [1.789, 6.354, 2.711], [9.387, 9.388, 4.99], [9.737, 9.352, 8.0], [7.214, 9.798, 9.081], [2.177, 4.604, 9.625], [7.047, 9.649, 5.208], [10.833, 5.095, 3.817], [1.902, 9.476, 1.391], [4.197, 8.641, 6.056], [8.314, 5.927, 0.004], [4.009, 4.318, 6.396], [4.427, 7.033, 7.717], [9.918, 1.661, 1.945], [4.863, 9.962, 8.851], [8.863, 2.821, 7.249], [1.178, 9.328, 9.676], [6.442, 0.124, 3.006], [2.409, 8.446, 3.705], [2.27, 2.46, 10.62], [7.841, 7.856, 3.926], [4.086, 4.825, 3.865], [7.046, 5.918, 7.786], [3.953, 4.31, 1.143], [4.706, 9.586, 1.132]], "Si": [[2.461, 1.684, 7.665], [9.617, 4.954, 10.771], [4.907, 5.011, 5.25], [7.281, 3.397, 3.954], [0.83, 4.992, 2.373]]}}, "structure_relaxed_by_dft": {"cubic_cell_side_angstrom": 10.849, "positions_angstrom": {"Al": [[2.192, 10.302, 2.925], [0.942, 0.307, 5.624], [8.123, 0.633, 2.313], [4.903, 7.802, 0.546], [6.631, 0.55, 4.816], [9.263, 2.155, 5.623], [10.201, 1.883, 8.082], [7.753, 0.467, 9.683], [5.608, 6.363, 8.802], [5.245, 0.653, 7.933], [3.886, 0.769, 5.195], [10.307, 9.671, 3.489], [0.906, 4.908, 8.351], [3.706, 5.202, 10.451], [9.376, 1.753, 0.289], [5.009, 5.085, 2.358], [0.567, 1.781, 2.784], [4.939, 0.236, 2.125], [2.891, 2.691, 1.447], [10.331, 9.82, 9.609], [10.266, 8.863, 6.501]], "B": [[4.702, 7.43, 6.383], [1.438, 7.647, 3.213], [0.2, 6.34, 6.845], [8.067, 9.033, 4.683], [9.95, 4.144, 4.128], [1.877, 3.214, 9.6], [5.97, 9.19, 9.269]], "La": [[2.801, 10.833, 10.657], [6.072, 3.519, 7.65], [4.995, 8.409, 3.731], [2.585, 8.705, 7.787], [6.293, 3.104, 0.341], [7.966, 6.098, 5.61], [8.464, 7.432, 1.694], [1.994, 3.924, 5.089], [8.548, 7.453, 8.966], [1.032, 7.575, 0.361]], "N": [[5.395, 6.607, 5.424], [5.492, 6.814, 1.975], [8.613, 4.452, 4.036], [2.369, 1.516, 5.937], [0.659, 0.158, 3.822], [3.848, 10.819, 3.606], [7.66, 1.074, 0.568], [9.636, 8.502, 10.771], [6.334, 3.753, 2.54], [1.209, 2.838, 8.324], [9.947, 7.084, 6.482], [5.969, 7.876, 9.839], [10.58, 5.472, 1.195], [9.717, 0.803, 9.551], [1.543, 3.496, 2.552], [7.876, 1.849, 4.407], [5.41, 0.962, 6.122], [5.183, 4.736, 9.513]], "O": [[3.422, 6.952, 10.681], [1.221, 6.68, 7.805], [4.421, 1.613, 1.134], [6.316, 4.093, 5.205], [9.18, 3.399, 10.669], [1.026, 9.486, 6.199], [0.111, 8.065, 3.02], [10.351, 5.341, 9.338], [6.548, 1.499, 8.842], [1.994, 1.107, 1.863], [10.419, 1.038, 6.476], [3.982, 1.955, 8.25], [0.41, 4.947, 6.604], [8.858, 9.908, 2.578], [10.499, 2.88, 4.496], [2.125, 0.247, 8.28], [1.785, 6.382, 2.656], [9.388, 9.408, 5.042], [9.712, 9.338, 8.043], [7.202, 9.778, 9.042], [2.161, 4.604, 9.65], [7.044, 9.735, 5.199], [0.069, 5.13, 3.927], [1.921, 9.45, 1.375], [4.216, 8.666, 6.019], [8.232, 5.816, 10.807], [4.005, 4.319, 6.374], [4.4, 7.019, 7.669], [9.858, 1.587, 1.962], [4.836, 9.977, 8.852], [8.909, 2.847, 7.231], [1.199, 9.293, 9.656], [6.453, 0.248, 3.003], [2.387, 8.465, 3.697], [2.212, 2.43, 10.607], [7.816, 7.858, 4.035], [4.039, 4.818, 3.859], [7.016, 5.892, 7.781], [3.881, 4.279, 1.132], [4.761, 9.555, 1.149]], "Si": [[2.464, 1.684, 7.664], [9.615, 4.95, 10.763], [4.902, 5.022, 5.221], [7.266, 3.426, 3.885], [0.782, 5.035, 2.412]]}}, "run_times": ["melt and quench on the learned potential PET-MAD-S 1.6, 6 runs (99 to 101 atoms): 4,846 to 6,591 s each on 4 vCPUs (AMD EPYC).", "r²SCAN+rVV10 relaxation in VASP, 6 runs (99 to 101 atoms): 410 to 1,268 s each on 16 vCPUs (AMD EPYC).", "r²SCAN response to a field in VASP, 4 runs (99 to 101 atoms): 1,200 to 1,924 s each on 16 vCPUs (AMD EPYC).", "r²SCAN+rVV10 force constants in VASP, 4 runs (99 to 101 atoms): 455 to 864 s each on 16 vCPUs (AMD EPYC, Intel Xeon).", "r²SCAN+rVV10 elastic constants in VASP, 6 runs (99 to 101 atoms): 720 to 1,636 s each on 16 vCPUs (AMD EPYC, Intel Xeon).", "HSE06 levels in VASP, 4 runs (99 to 101 atoms): 229 to 316 s each on 16 vCPUs (AMD EPYC).", "r²SCAN optical spectrum in VASP, 4 runs (99 to 101 atoms): 497 to 959 s each on 16 vCPUs (AMD EPYC, Intel Xeon)."]}